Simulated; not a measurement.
{"formula": "CoIrSe6", "space_group": "P-1", "property": "band gap", "method": {"name": "HSE06, without phonons or spin–orbit coupling, but for the values that name the coupling", "program": "dft", "known_error": "In our tests on eight compounds of Cr, Fe, Co or Ni without moments, HSE06's gap was always wider than the measured one, by 0.5 to 2.3 eV, about as much as it lay above plain r²SCAN's."}, "notes": ["If this gap lies between the filled and the empty d levels of Co, HSE06 may overstate it, since in pyrite it sets such levels over 1 eV farther apart than GW does (Zhang and Jiang, 2021, Front. Chem. 9, 747972).", "HSE06's band edges were sought on its k-mesh, at points where the ground state's bands lie at or near their edges, and where its own levels pointed to a narrower gap. So a place that symmetry doesn't fix is usually taken from those bands, and is only rough.", "The change that spin–orbit coupling makes to the gap is from HSE06 made self-consistent with it.", "Coordinates of k are in the reciprocal axes of the conventional cell."], "caution": "Some of these results are doubtful; see the notes after them.", "structure": {"cell": {"a": 5.864, "b": 5.943, "c": 6.051, "alpha": 118.65, "beta": 115.04, "gamma": 93.7}, "sites": [["Co", "1a", 0, 0, 0], ["Ir", "1e", 0.5, 0.5, 0], ["Se", "2i", 0.1842, 0.7053, 0.133], ["Se", "2i", 0.2933, 0.4136, 0.4949], ["Se", "2i", 0.2952, 0.0343, 0.8425]], "relaxed_in": "r²SCAN", "starting_structure": "a calculated one from the Alexandria database"}, "values": {"band_gap_eV": 0.22, "gap_type": "indirect", "valence_top_at": "zone-boundary point k = (0.5, 0.5, −0.5)", "conduction_bottom_at": "near k = (−0.5, 0.08, 0.01)", "least_direct_gap_eV": 0.39, "least_direct_gap_at": "zone-boundary point k = (0.5, 0.5, −0.5)", "band_gap_with_spin_orbit_eV": 0.2, "least_direct_gap_with_spin_orbit_eV": 0.39}, "ground_state": {"method": "r²SCAN", "program": "dft", "energy_above_hull_meV_per_atom": 82, "band_gap_eV": 0.0, "band_gap_with_spin_orbit_eV": 0.0, "magnetic_order": "none"}, "notes_on_the_results": {"notes": ["In so narrow a gap the coupling may have inverted the bands, which this calculation doesn't check.", "The remaining notes are on the crystal's structure and ground state.", "The ground state's bands, in r²SCAN, touch or overlap only slightly, and that functional can close a real gap."]}, "run_times": {"this_property": ["HSE06 single point with band energies, 6 runs (8 atoms): from 13 s (48 k-points, bands at 7 k-points) to 38 s (5×5×5 k-mesh, bands at 7 k-points) on 16 vCPUs, summing to 2.4 min.", "HSE06 single point, 3 runs (8 atoms): from 13 s (48 k-points) to 24 s (5×5×5 k-mesh) on 16 vCPUs (AMD EPYC), summing to 50 s.", "HSE06+SOC single point with band energies, 2 runs (8 atoms, 4×4×4 k-mesh): 2.3 min (bands at 3 k-points) and 3.9 min (bands at 7 k-points) on 16 vCPUs.", "Together these used 2.5 vCPU-hours."]}}